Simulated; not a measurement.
{"formula": "GdC2", "space_group": "I4/mmm", "property": "orbital make-up of the electronic states", "method": {"name": "r²SCAN, with Löwdin's projections of the states", "program": "our DFT code", "known_error": "In our tests on 61 crystals, our DFT code and VASP agreed within 0.05 eV on a centre and 1 point on a share nine times in ten, but another choice of orbitals often changes a share by 10 to 60% of itself, and typically moves a centre by 0.1 eV, or by 0.3 for an early metal's d and 0.7 for a metal's p."}, "notes": ["Our DFT code projects the states on free atoms' orbitals, made orthogonal by Löwdin's method, and our own script averages over energy, so counts and shares are approximate.", "A shell's centre is the mean energy of the middle 80% of its filled states, over all its element's atoms, and its marks are the means around their 10% and 90% points. Its count includes its share of the bonds, so a formally empty shell has one too.", "r²SCAN puts Gd's filled 4f states about 3 eV too high, and its empty ones too low.", "Energies are from the Fermi level, and states are counted down to −12 eV, or −17 for Gd 5d and C 2p. A shell may have gaps between its marks, so its centre is a mean and needn't be a level. Weight in a distant band can pull a mark far out, and the centre too.", "Densities of states are of both spins, and are converged to about 5%, except beside narrow peaks and in dips. Those at the Fermi level are averaged over about 0.1 eV, so beside a steep edge they take in its tail.", "The rest of the states lies in shells that aren't named, such as most elements' outer s, or in no orbital, as between the atoms. Most metals' empty p shells aren't projected on, so their neighbours' counts and shares take in part of that weight.", "The d shell of Gd is wide enough to take in part of the neighbours' states, so its weight in the filled states and at the Fermi level can be too high.", "These states are calculated without spin–orbit coupling, which would split Gd 4f.", "The remaining notes are on the crystal's structure and ground state.", "A real form can lie above another if it is made at high pressure or temperature. DFT can also misrank two forms, as r²SCAN puts rutile above anatase, and hcp Co above bcc.", "r²SCAN can choose the wrong magnetic order in a metal."], "caution": "The crystal's structure or ground state is in some doubt; see the notes after the results.", "structure": {"cell": {"a": 3.723, "c": 6.266}, "sites": [["Gd", "2a", 0, 0, 0], ["C", "4e", 0, 0, 0.397]], "relaxed_in": "r²SCAN", "starting_structure": "a calculated one from the Materials Project"}, "values": {"filled_shells": {"Gd 5d": {"electrons_per_atom": 1.8, "centre_eV": -4.24, "lower_mark_eV": -10.4, "upper_mark_eV": -0.5}, "Gd 4f": {"electrons_per_atom": 7.1, "centre_eV": -5.33, "lower_mark_eV": -5.6, "upper_mark_eV": -5.0}, "C 2p": {"electrons_per_atom": 3.0, "centre_eV": -4.92, "lower_mark_eV": -10.1, "upper_mark_eV": -2.6}}, "states_at_the_fermi_level_per_eV_per_atom": 0.26, "mean_states_per_eV_per_atom_in_ranges_from_the_fermi_level": {"−1.5 to 0 eV": 0.18, "−0.3 to 0 eV": 0.25, "0 to 0.3 eV": 0.27, "0 to 1.5 eV": 0.47}, "shares_at_the_fermi_level_percent": {"Gd 5d": 49, "C 2p": 38, "Gd 4f": 9, "the rest": 4}, "states_at_the_fermi_level_per_eV_per_atom_of_its_element": {"Gd 5d": 0.38, "Gd 4f": 0.068, "C 2p": 0.15}}, "ground_state": {"method": "r²SCAN", "program": "our DFT code", "energy_above_hull_meV_per_atom": 31, "magnetic_order": "antiferromagnetic"}, "notes_on_the_results": {"notes": ["Within 1.5 eV of the Fermi level the density of states, per eV and atom and averaged over about 0.1 eV, is highest (1.53) at the upper end of that range. Within 1.5 eV of the Fermi level it is lowest (0.095) at the lower end of that range.", "The remaining notes are on the crystal's structure and ground state.", "The crystal lies 31 meV per atom above another structure of this formula, one from our own calculations in space group Immm."]}, "run_times": {"this_property": ["Our DFT code, r²SCAN single point with density of states (6 atoms, 600 k-points, 3,564-point k-mesh for the density of states, spin-polarised): 13 s on 16 vCPUs (AMD EPYC)."]}}